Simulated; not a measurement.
{"formula": "Ag6ZnF12", "space_group": "R-3", "property": "band gap", "method": {"name": "HSE06, without phonons or spin–orbit coupling", "program": "dft", "known_error": "In our tests HSE06 and r²SCAN disagreed on which magnets are half-metals, as on Co₂MnSi and Co₂FeSi, and we have no test of one spin's gap against measurement."}, "notes": ["HSE06 exaggerates a metal's splitting of the spins, and can make a half-metal of one that really has no such gap, or no moments.", "The calculation keeps the crystal's symmetry, so it could miss a gap that needs orbitals or charges to order, or atoms to pair.", "The remaining notes are on the crystal's structure and ground state.", "Without a U, r²SCAN can turn an insulating oxide or halide with moments into a metal.", "r²SCAN can give a metal moments that are too large, or that the real one lacks, and can choose the wrong order."], "structure": {"cell": {"a": 10.129, "c": 9.11}, "sites": [["Ag", "18f", 0.0535, 0.2564, 0.6562], ["Zn", "3a", 0, 0, 0], ["F", "18f", 0.0196, 0.2379, 0.4088], ["F", "18f", 0.0432, 0.1853, 0.8817]], "relaxed_in": "r²SCAN", "starting_structure": "a calculated one from the Alexandria database"}, "values": {"band_gap_eV": 0.0, "gap_of_one_spin_eV": 4.39, "sizes_of_the_largest_moments_within_atomic_spheres_μB": {"Ag": 0.43, "F": 0.16}}, "ground_state": {"method": "r²SCAN", "program": "dft", "energy_above_hull_meV_per_atom": 18, "band_gap_eV": 0.0, "magnetic_order": "ferromagnetic"}, "notes_on_the_results": {"notes": ["It is a half-metal in HSE06: the majority spin has a gap of 4.39 eV, with the Fermi level about 1.6 eV above the gap's lower edge.", "In r²SCAN it is a half-metal too."]}, "run_times": {"this_property": ["HSE06 single point with band energies (19 atoms, 4×4×4 k-mesh, bands at 9 k-points, spin-polarised): 7.0 min on 16 vCPUs (AMD EPYC).", "HSE06 single point with band energies (19 atoms, 4×4×4 k-mesh, bands at 9 k-points, spin-polarised): 4.8 min on 32 vCPUs (AMD EPYC).", "PBEsol+U single point, 2 runs (19 atoms, 3×3×3 k-mesh, spin-polarised): 8 to 10 s each on 4 vCPUs (AMD EPYC).", "PBEsol+U search for the lowest filling of the orbitals (19 atoms, 3×3×3 k-mesh, spin-polarised, light settings): 42 s on 4 vCPUs (AMD EPYC).", "Together these used 4.5 vCPU-hours."]}}